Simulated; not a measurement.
{"fragment": "SiH2Cl", "formula": "SiH2Cl", "covered_by": "CH3*, 6 in the cell, or 4.8 a nm²", "face": "tetragonal WSi₂(112)", "about": "Part of a network of reactions for the thermal atomic layer deposition of WSi2 on itself. The slab was cut from the crystal at rev-vdW-DF2's lattice (a = 3.226, c = 7.858 Å), and is 8.4 Å thick, with its lowest 57% of atoms held and Si outermost. In rev-vdW-DF2 it had the lowest surface energy of 19 endings of 9 low-index faces that aren't polar, each in its smallest cell, at chemical potentials midway between those of the film's equilibria with its two neighbouring solids. In rev-vdW-DF2's tests of this slab with Cl, CO and an adatom, a finer k-mesh than the energies' moved an energy of adsorption by up to 0.005 eV (0.3%), a wider cell (where the site was the same) by 0.04 eV (2.4%), and more held layers by 0.09 eV (5.5%), where the percentages are of those energies' mean size. Its outer atoms shift off their symmetric places, in patterns that lie within 0.02 eV a cell of one another. The film is taken to be this form of the crystal, though it may grow in another, or be amorphous.", "method": "Plane-wave PAW DFT in our DFT code. rev-vdW-DF2 made the structures and vibrations, from starts that learned potentials proposed, and r²SCAN+rVV10, optB88-vdW and RPBE are single points on those structures. optB88-vdW is close kin to rev-vdW-DF2, so their agreement shows little. RPBE has no dispersion, so it binds large fragments too weakly, to the slab and to each other. A star marks what is adsorbed. Energies are electronic, with no zero-point energy unless they say so. PET-MAD ran with D3 dispersion. The slab is W24Si60, with its lowest 48 atoms held, in a cell of 1.24 nm² by 25 Å, with a dipole correction. Its k-mesh is 2×2 shifted for structures and 3×3 for energies, which are extrapolated from a Gaussian smearing of 0.2 eV. Each energy had a search for lower electronic states. rev-vdW-DF2's also tested for a magnet, and the other methods have spin only where it found one. In a bond or a structure the slab's atoms are marked (s) and the layer's (l), and z is from the slab's highest atom under the layer alone. Atoms count as bonded within 1.22 times the sum of their covalent radii plus 0.1 Å, and hollows of different stacking aren't told apart. Wavenumbers are with the slab held still, so by the reduced mass the stretch of a bond to one of its atoms is too low, by up to about half where that atom is much the lighter. The layer is held still too, so the stretch of a heavy atom's bond to one of its light atoms can be several times too low. The layer's copies are spectators, and whatever the equation names is added to them. Every structure has that same count, which stay whole on the slab but are arranged anew, and its energy is taken against the layer alone, as its own search arranged it, which needn't be the lowest way. What is added can squeeze the spectators into the rest of a small cell, which can cost more than on a wide face at this coverage. Only a metal atom that is added, bare or in a complex, may bond to spectators, and not if one of its ligands is their like. Any other bond to one counts as another species, and so as another step. Whether such a layer would form, or last at a process's temperature, isn't tested here.", "the_layer_alone_in_rev-vdW-DF2": {"copies_by_their_bonds": {"C to 1 Si": 6}}, "known_errors": ["Against 9 binding energies of H, O and small molecules on Ru, Rh and Ir, derived from measurements, the mean absolute error was 0.33 eV (29% of the mean size) in rev-vdW-DF2, 0.49 (43%) in r²SCAN+rVV10, 0.33 (29%) in optB88-vdW and 0.29 (25%) in RPBE. In rev-vdW-DF2, all of them were too strong. RPBE's error is mostly that of NH₃ and two alkanes, which it binds too weakly or not at all. In rev-vdW-DF2, 7 differences between them of over 0.2 eV (0.61 on average) were 25% off, and 100% had the right sign. So rev-vdW-DF2 missed our pass mark (0.2 eV and 25%, with differences under 50% off and 85% right in sign). Trends between faces are barely tested. No measured case had a halogen, a precursor or a large ligand, or was on Mo or a compound.", "That check is of clean faces. Among spectators only two values were checked, water's binding among O on Ru and CO's barrier to burning among O on Rh (with 0.44 of a layer, against the measured 0.5), and the mean absolute error was 0.18 eV (20% of the mean size) in rev-vdW-DF2, 0.33 (37%) in r²SCAN+rVV10, 0.18 (21%) in optB88-vdW and 0.27 (30%) in RPBE. These are too few for a pass.", "A lower arrangement may exist. A fragment that is no step's reactant has seldom had such a start.", "Of 161 random states and tops on covered faces, a search twice as long from another seed found one lower by over 0.1 eV for 29 (18%), by 1.12 eV at most, and only a higher one for 25. It found one for 1 of the 2 that had none.", "In 14 random cases with no spin in the narrower cells, VASP's r²SCAN+rVV10 gave the saddles' heights over their two ends within 0.008 eV of this program's on average (1.0% of their mean size), and 0.04 eV at worst."], "search": "The learned potential PET-MAD relaxed 68 starts, and then 32 changes to the lowest. Some were set aside, as a spectator rose out of contact with the slab (12 starts); it broke up (4 starts). Another learned potential relaxed the lowest again. DFT relaxed 2 of the proposed structures.", "reaction": "SiH4(g) + HCl(g) → SiH2Cl* + 1.5 H2(g)", "its_energy_eV": {"covered": {"rev-vdW-DF2": -0.86, "r²SCAN+rVV10": -0.94, "optB88-vdW": -0.95, "RPBE": 0.36, "range": "1.31 eV, 168% of their mean size (0.09 eV without RPBE)", "signs": "differ, but only by RPBE's"}, "clean": {"rev-vdW-DF2": -1.7, "r²SCAN+rVV10": -1.8, "optB88-vdW": -1.76, "RPBE": -1.2}}, "rise_from_the_clean_face_eV": {"rev-vdW-DF2": 0.84, "r²SCAN+rVV10": 0.87, "optB88-vdW": 0.81, "RPBE": 1.57, "range": "0.76 eV, 74% of their mean size (0.06 eV without RPBE)", "signs": "agree"}, "in_rev-vdW-DF2": {"bonded": "Si to 1 Si and 1 W", "bonded_on_the_clean_face": "Si to 1 Si", "bonds_to_the_slab_Å": {"Si1–W(s)": [2.58], "Si1–Si(s)": [2.87]}, "own_bonds_Å": {"Si1–H2": 1.5, "Si1–H3": 1.51, "Si1–Cl4": 2.16}, "bader_charge_e": -0.31, "bader_charges_e": {"Si1": 1.76, "H2": -0.66, "H3": -0.65, "Cl4": -0.76}, "work_function_eV": {"the_layer_alone": 4.12, "with_it": 4.5}, "wavenumbers_cm-1": "54 80 118 153 275 417 500 682 786 941 2054 2063", "to_the_nearest_spectators_Å": ["Cl4–H(l) 2.69", "Cl4–H(l) 2.83", "Cl4–H(l) 3.10"], "structure_Å": "Si1 0.00 0.00 1.22; H2 -1.39 -0.49 1.50; H3 0.07 1.25 2.06; Cl4 1.14 -1.37 2.44; W(s) 0.77 0.15 -1.24; Si(s) -0.20 -2.22 -0.58; H(l) 2.54 0.92 2.47; H(l) 2.38 -3.91 2.35; H(l) -1.03 -3.58 2.31"}, "notes_on_the_results": {"doubts": ["SiH2Cl*, with the layer, moves an atom of the slab by about 0.98 Å, so it doesn't simply lie on the face as that was cut."]}, "run_times": ["a search for a fragment's layers with the learned potential PET-MAD (156 atoms): 7,983 s on 16 vCPUs (AMD EPYC).", "anneals by molecular dynamics, and relaxations with a learned potential, and not DFT (108 atoms): 103 s on one shared H100.", "relaxations with a learned potential, and not DFT, 2 runs (108 to 112 atoms): 1 to 2 s each on one shared H100.", "rev-vdW-DF2 relaxation of a slab in our DFT code, 4 runs (108 to 112 atoms): 119 to 272 s each on 16 vCPUs (AMD EPYC, Intel Xeon).", "rev-vdW-DF2 single point on a slab in our DFT code, with a search for lower electronic states, 3 runs (108 to 112 atoms): 27 to 433 s each on 16 vCPUs (AMD EPYC, Intel Xeon).", "a search for a fragment's poses with the learned potential PET-MAD (88 atoms): 281 s on 16 vCPUs (AMD EPYC).", "a search for a fragment's poses among spectators with the learned potential PET-MAD (112 atoms): 441 s on 16 vCPUs (Intel Xeon).", "r²SCAN+rVV10 single point on a slab in our DFT code, with a search for lower electronic states, 2 runs (108 to 112 atoms): 169 to 230 s each on 16 vCPUs (AMD EPYC, Intel Xeon).", "optB88-vdW single point on a slab in our DFT code, with a search for lower electronic states, 2 runs (108 to 112 atoms): 47 to 63 s each on 16 vCPUs (AMD EPYC).", "RPBE single point on a slab in our DFT code, with a search for lower electronic states, 2 runs (108 to 112 atoms): 45 to 68 s each on 16 vCPUs (AMD EPYC, Intel Xeon).", "rev-vdW-DF2 force constants of an adsorbate by finite differences in our DFT code (112 atoms): 270 s on 16 vCPUs (AMD EPYC)."]}